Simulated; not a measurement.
{"formula": "NaBi3O4I2", "space_group": "Amm2", "property": "band gap", "method": {"name": "HSE06, without phonons or spin–orbit coupling, but for the values that name the coupling", "program": "dft", "known_error": "In our tests on 56 compounds of Tl, Pb or Bi, HSE06 without spin–orbit coupling missed the measured gap by 0.5 eV on average, and was usually too wide."}, "notes": ["The change that spin–orbit coupling makes to the gap is from HSE06 made self-consistent with it.", "In our tests on 16 gaps under 4 eV, HSE06 with the coupling was 0.2 eV narrower than measured on average, and it can be 1 eV narrower in an ionic crystal.", "Coordinates of k are in the reciprocal axes of the conventional cell."], "structure": {"cell": {"a": 5.656, "b": 5.672, "c": 13.446}, "sites": [["Na", "2a", 0, 0, 0], ["Bi", "2a", 0, 0, 0.333], ["Bi", "2b", 0.5, 0, 0.4959], ["Bi", "2b", 0.5, 0, 0.8341], ["O", "8f", 0.2589, 0.24, 0.412], ["I", "2a", 0, 0, 0.6704], ["I", "2b", 0.5, 0, 0.1592]], "relaxed_in": "r²SCAN", "starting_structure": "a calculated one from the Materials Project"}, "values": {"band_gap_eV": 2.67, "gap_type": "indirect", "valence_top_at": "zone-boundary point k = (0.5, 0.5, 0.5)", "conduction_bottom_at": "zone-boundary point k = (0, 0, 1)", "least_direct_gap_eV": 3.1, "least_direct_gap_at": "zone-boundary point k = (0, 0, 1)", "band_gap_with_spin_orbit_eV": 2.0, "least_direct_gap_with_spin_orbit_eV": 2.25}, "ground_state": {"method": "r²SCAN", "program": "dft", "energy_above_hull_meV_per_atom": 0, "band_gap_eV": 2.25, "band_gap_with_spin_orbit_eV": 1.59, "magnetic_order": "none"}, "run_times": {"this_property": ["HSE06 single point with band energies, 2 runs (10 atoms): 13 s (3×3×3 k-mesh, bands at 4 k-points) and 16 s (48 k-points, bands at 3 k-points) on 16 vCPUs (Intel Xeon).", "HSE06+SOC single point with band energies (10 atoms, 3×3×3 k-mesh, bands at 4 k-points): 2.0 min on 16 vCPUs (Intel Xeon).", "Together these used 40 vCPU-minutes."]}}